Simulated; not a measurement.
{"formula": "GdHBrF", "space_group": "R-3m", "property": "band gap", "method": {"name": "HSE06, without phonons or spin–orbit coupling", "program": "dft", "known_error": "In our tests on ten ionic halides to which it gave 4 to 6 eV, HSE06 was 1.1 to 2.6 eV narrower than the measured band gap."}, "notes": ["Whether the gap is direct is judged in the zone of the magnetic cell, which is 4 times as large as the crystal's primitive cell and folds its bands.", "HSE06 with spin–orbit coupling isn't set up here for magnets.", "The remaining notes are on the crystal's structure and ground state.", "r²SCAN+rVV10 can choose the wrong magnetic order, or give one to a crystal that really has none."], "structure": {"cell": {"a": 3.838, "c": 31.765}, "sites": [["Gd", "6c", 0, 0, 0.1119], ["H", "6c", 0, 0, 0.4469], ["Br", "6c", 0, 0, 0.2834], ["F", "6c", 0, 0, 0.1865]], "relaxed_in": "r²SCAN+rVV10", "starting_structure": "a calculated one, made by putting other elements into a structure from the Materials Project or the Crystallography Open Database and relaxing it with the learned potential PET-OMat"}, "values": {"band_gap_eV": 5.43, "gap_type": "direct", "least_direct_gap_eV": 5.43, "band_gap_with_spin_orbit_eV": null}, "ground_state": {"method": "r²SCAN+rVV10", "program": "dft", "energy_above_hull_meV_per_atom": 38, "band_gap_eV": 3.56, "magnetic_order": "antiferromagnetic"}, "run_times": {"this_property": ["HSE06 single point with band energies (32 atoms, 15 k-points, bands at 5 k-points, spin-polarised): 68 s on 16 vCPUs (Intel Xeon Platinum 8488C)."]}}